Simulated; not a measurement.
{"fragment": "Si", "formula": "Si", "face": "η₂-CuAl(001)", "about": "Part of a network of reactions for the thermal atomic layer deposition of CuAl on itself. The slab was cut from the crystal at rev-vdW-DF2's lattice (a = 12.064, b = 4.085, c = 6.914 Å), and is 11.3 Å thick, with its lowest 70% of atoms held and Al and Cu outermost. That cell is monoclinic, with β = 124.9°. In rev-vdW-DF2 it had the lowest surface energy of 43 endings of 6 low-index faces that aren't polar, each in its smallest cell, at chemical potentials midway between those of the film's equilibria with its two neighbouring solids. In rev-vdW-DF2's tests of this slab with Cl, CO and an adatom, a finer k-mesh than the energies' moved an energy of adsorption by up to 0.02 eV (1.6%), a wider cell (where the site was the same) by 0.01 eV (1.1%), and more held layers by 0.05 eV (3.6%), where the percentages are of those energies' mean size. The film is taken to be this form of the crystal, though it may grow in another, or be amorphous.", "method": "Plane-wave PAW DFT. rev-vdW-DF2 made the structures and vibrations, from starts that learned potentials proposed, and r²SCAN+rVV10, optB88-vdW and RPBE are single points on those structures. optB88-vdW is close kin to rev-vdW-DF2, so their agreement shows little, and RPBE has no dispersion, so it binds large fragments too weakly. A star marks what is adsorbed. Each fragment is alone in its cell on a clean face, where a film that grows is crowded and rough. Energies are electronic, with no zero-point energy unless they say so. The slab is Al60Cu55, with its lowest 80 atoms held, in a cell of 1.23 nm² by 27.5 Å, with a dipole correction. Its k-mesh is 2×2 shifted for structures and 3×3 shifted for energies, which are extrapolated from a Gaussian smearing of 0.2 eV. Each energy had a search for lower electronic states. rev-vdW-DF2's also tested for a magnet, and the other methods have spin only where it found one. Free molecules and solids were relaxed in rev-vdW-DF2 too, in cells and meshes of their own, and each method has one cutoff for them and the slab. Atoms count as bonded within 1.22 times the sum of their covalent radii plus 0.1 Å, and hollows of different stacking aren't told apart. Wavenumbers are with the slab held still, so by the reduced mass the stretch of a bond to one of its atoms is too low, by up to about half where that atom is much the lighter.", "search": "The learned potential PET-MAD relaxed 32 starts, which were made by docking it at random sites. Another learned potential relaxed 48 more starts. DFT relaxed 2 of the proposed structures.", "known_errors": ["Against 9 binding energies of H, O and small molecules on Ru, Rh and Ir, derived from measurements, the mean absolute error was 0.33 eV (29% of the mean size) in rev-vdW-DF2, 0.49 (43%) in r²SCAN+rVV10, 0.33 (29%) in optB88-vdW and 0.29 (25%) in RPBE. In rev-vdW-DF2, all of them were too strong. RPBE's error is mostly that of NH₃ and two alkanes, which it binds too weakly or not at all. In rev-vdW-DF2, 7 differences between them of over 0.2 eV (0.61 on average) were 25% off, and 100% had the right sign. So rev-vdW-DF2 missed our pass mark (0.2 eV and 25%, with differences under 50% off and 85% right in sign). Trends between faces are barely tested. No measured case had a halogen, a precursor or a large ligand, or was on Mo or a compound.", "No measured case had B, Si, P, a bare cluster or a C–C scission, and the error in an energy of formation grows with each atom.", "A random 75 early fragments were searched again, about three times as hard and from another seed. In rev-vdW-DF2 that found a state over 0.1 eV lower (3% of a mean formation energy) in 6 of them, by at most 0.8 eV. The larger ones among them had had about 50 to 65 starts on PET-MAD, where later ones have 112."], "formation_energy_eV": {"reaction": "SiH4(g) → Si* + 2 H2(g)", "rev-vdW-DF2": -0.44, "r²SCAN+rVV10": -0.29, "optB88-vdW": -0.4, "RPBE": -0.25, "range": "0.19 eV, 55% of their mean size (0.15 eV without RPBE)", "signs": "agree"}, "in_rev-vdW-DF2": {"bonded": "Si to 3 Al and 2 Cu", "bonds_to_the_slab_Å": {"Si1–Al(s)": [2.51, 2.51, 2.53], "Si1–Cu(s)": [2.54, 2.68]}, "bader_charge_e": -1.18, "work_function_eV": {"clean": 4.09, "with_it": 4.36}, "d_band_centre_of_the_bonded_atoms_when_clean_eV": -3.68, "largest_move_of_a_slab_atom_Å": 0.31, "wavenumbers_cm-1": "221 235 238", "poses_and_their_eV_above_it_on_the_structures_mesh": [["Si to 3 Al and 2 Cu", 0.0], ["Si to 2 Al and 2 Cu", 0.56]], "structure_Å": "Si1 0.00 0.00 1.32; Cu(s) -0.01 -0.02 -1.36; Al(s) 2.14 -0.45 0.08; Al(s) -1.42 1.65 0.08; Cu(s) 1.10 1.86 -0.01; Al(s) -1.16 -1.96 0.21"}, "run_times": ["a search for a fragment's poses with the learned potential PET-MAD (116 atoms): 109 s on 16 vCPUs (Intel Xeon).", "relaxations with a learned potential, and not DFT (116 atoms): 3 s on one shared H100.", "rev-vdW-DF2 relaxation of a slab, 3 runs (115 to 116 atoms): 55 to 109 s each on 16 vCPUs (AMD EPYC, Intel Xeon).", "rev-vdW-DF2 single point on a slab, with a search for lower electronic states, 3 runs (115 to 116 atoms): 61 to 696 s each on 16 vCPUs (AMD EPYC, Intel Xeon).", "r²SCAN+rVV10 single point on a slab, with a search for lower electronic states, 2 runs (115 to 116 atoms): 171 to 178 s each on 16 vCPUs (AMD EPYC).", "optB88-vdW single point on a slab, with a search for lower electronic states, 2 runs (115 to 116 atoms): 76 to 266 s each on 16 vCPUs (AMD EPYC, Intel Xeon).", "RPBE single point on a slab, with a search for lower electronic states, 2 runs (115 to 116 atoms): 43 to 46 s each on 16 vCPUs (AMD EPYC, Intel Xeon).", "rev-vdW-DF2 force constants of an adsorbate by finite differences in the DFT code (116 atoms): 159 s on 16 vCPUs (AMD EPYC)."]}